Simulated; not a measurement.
{"property": "capture of carriers at a defect's level", "host": "zinc-blende GaAs", "formula": "GaAs", "space_group": "F-43m", "defect": "Be on a site of Ga next to Ga on a site of As", "symbol": "Be_Ga–Ga_As", "level": "(0/-1)", "series": ["Capture at the levels of Be_Ga–Ga_As in zinc-blende GaAs", "Capture at the (0/-1) level of Be_Ga in zinc-blende GaAs, alone and with a neighbouring defect", "Capture at the (0/-1) level of Ga_As in zinc-blende GaAs, alone and with a neighbouring defect"], "method": "Every value is calculated by DFT, and not measured, in our plane-wave PAW DFT code. Each is under its method's name: the screened hybrid HSE06; DD-r²SCAN, which is r²SCAN with a share of 1/ε∞ = 0.086 of unscreened exact exchange; the middle-range hybrid HISS; or plain r²SCAN, whose gap is too narrow. The cell has 216 sites, on r²SCAN's lattice, with one mean-value k-point and smooth cutoffs centred on 300 eV (HSE06 and HISS) and 360 eV (DD-r²SCAN and r²SCAN). The defect's runs and the band edges take large frozen cores for As. Each charge's start came from a search of many sites, shapes and spins in r²SCAN and HSE06, on an earlier build. HSE06 relaxed those starts. To find two states that a downhill path joins, one charge's structure is then given the other charge and relaxed. Each method relaxed both states at those spins, and followed each along the line through the minima, with closed shells kept unpolarised. Lower electronic states were searched for at both minima's structures, and not at the other points. The points take a looser SCF tolerance than the default, which moved a test's energy by under 0.2 meV. Where the carrier leaves its orbital on the defect, the difference of the two curves is extended as a straight line. Levels have Kumagai and Oba's correction (Phys. Rev. B 89, 195205), and count from that method's own band edges. The ions beyond the cell are added, as a second vibration that a point charge displaces, to the relaxation energies, Huang–Rhys factors, light, barriers and cross-sections. Cross-sections follow Alkauskas, Yan and Van de Walle (Phys. Rev. B 90, 075202), on each method's anharmonic curves. All take HSE06's electron–phonon coupling with the bands within 26 meV of the edge, uncorrected for the cell's charge, and a point charge's Sommerfeld factor at HSE06's harmonic mean mass. That analysis is by our own code. There is no spin–orbit coupling, dispersion term, vibrational entropy or narrowing of the gap by vibrations.", "lab_check": {"result": "This kind missed most of the marks that were set before it was compared with measurements. Only its levels passed. The figures are HSE06's, mostly for Si, Ge and GaN, and no gate oxide or silicon nitride was checked.", "levels": "Passed in HSE06 and DD-r²SCAN, and missed in the other two. 55 of 57 were found, and missed by 0.13 eV on average (10% of the gap), and by up to 0.67. DD-r²SCAN's missed by 0.13, HISS's by 0.18 and r²SCAN's by 0.28. Differences within a host missed by 0.14 eV, which is 90% of their mean size, though those over 0.2 eV had the right sign in 93% of pairs. The only three in oxides (Ga₂O₃ and ZnO) were all about 0.4 eV too shallow (34 to 71% of their depth). HSE06's gaps of GaN and AlN are 8% too narrow, and the other hybrids' 5 to 16% too wide. Oxides' gaps may be further off.", "relaxation_energies": "Missed. 20 were too large by 0.17 eV on average (53% of the measured mean), as an offset and not a factor, and the other hybrids' were larger still. In GaN about 0.07 eV of that comes from how the measured ones are defined. Changes within a host were good to 28%, and those over 0.1 eV had the right sign in 96% of pairs. Ten phonon energies were 37% too low, largely as they leave out the ions beyond the cell.", "light": "Missed. All 16 energies were too low, by 0.45 eV on average (17%; DD-r²SCAN's missed by 12% and HISS's by 11%) and by up to 1.3 in ZnO, though changes over 0.2 eV within a host all had the right sign. Ten widths in GaN were within 11% on average, but their order was unreliable.", "cross_sections": "Missed badly. 30 of 44 got a value. The 16 that release under three times their relaxation energy were off by a median factor of 10, and by up to 10⁵. The other 14 were off by a median factor of about 6,000, and by up to 10¹⁰ or more, nearly all too low, as were all 7 at attractive centres.", "barriers": "Missed. The cross-sections' own had a value for only 11, which missed by 0.02 eV on average, or as much as their size. Of the 16 classical barriers on the curves, 8 were under 0.1 eV, and the rest were 0.12 to 2.3 eV. So a high barrier or a small cross-section here doesn't show that the real capture is slow."}, "known_error": "A random sample, of 69 levels of 25 defects, was repeated in HSE06 in a cell about twice as large, at one k-point. In gaps over 2 eV the levels moved by 0.3% of the gap on average, the relaxation energies by 1.5% of their mean and the barriers by 5% of theirs. In narrower gaps those were 1.3%, 7% and 27%, the last mostly in a few cases. Cross-sections typically moved under twofold, but at worst by over 10⁵ (in Ge). By the later, fuller set of those repeats, about one in nine distances between the minima, and one in seven Huang–Rhys factors, moved by 10% or more. Searching 26 crossings in all coordinates changed their barriers by about 20% of their mean, and lowered 5 by over 0.1 eV. In a small cell, VASP's HSE06 repeated 172 sums of the two relaxation energies to 0.3% of their mean in the wider gaps, and to 0.5% in the narrower. In one more it ended in another electronic state, and was 55% higher. A barrier that rests on an extended curve is rough. Searching 61 defects again, with three times the random moves, found a lower state at 7 of their 183 stable charges (4%).", "definitions": "Q is the mass-weighted distance along the straight line from the higher charge's minimum (x = 0) to the lower's (x = 1). A charge's relaxation energy is its energy at the other's structure above its own minimum. Its phonon energy is from the cell's curvature along Q about that minimum, and its Huang–Rhys factor counts the phonons in its relaxation. A barrier on the curves is the least classical energy at which the two states meet, with the carrier at its band's edge. Tunnelling or a crossing off the line can make a real activation energy far lower, and a repulsive centre's field adds to it. Marcus's is (released − λ)²/4λ, for the mean relaxation energy λ, where the two are within twofold. A capture is inverted if it releases more than the final charge's relaxation energy. Light's energies are vertical ones, between the level and that band's edge. They're given where they lie in the gap and both charges keep the carrier on the defect, and don't show that it glows. A width is at half height, for a Gaussian. It takes one vibration along the line for all those in the cell, and so is narrower than they would give wherever soft and stiff ones both take part. A cross-section is for direct capture by many phonons alone, into one final structure, and is the coefficient over √(3kT/m), with the density-of-states mass. It leaves out capture through excited or hydrogen-like states, other vibrations, Auger capture and light, so a real one can be far larger. The carrier is taken to be in its band, though many oxides trap holes by themselves. A host's atom between the sites, with an empty site beside it, has sometimes just swung aside by about 1 Å, with its bonds whole. A small v is a vacancy.", "notes_with_values_in_HSE06_unless_they_name_another_method": ["Some of these results are doubtful; see the notes after them."], "band_gap_eV": {"HSE06": 1.35, "DD-r²SCAN": 1.35, "HISS": 1.72, "r²SCAN": 0.96}, "level_above_valence_band_eV": {"HSE06": 0.36, "DD-r²SCAN": 0.36, "HISS": 0.44, "r²SCAN": 0.21}, "distance_between_the_minima_u½Å": {"HSE06": 2.41, "DD-r²SCAN": 2.22, "HISS": 2.42, "r²SCAN": 1.95}, "longest_move_of_an_atom_Å": {"HSE06": 0.13, "DD-r²SCAN": 0.12, "HISS": 0.13, "r²SCAN": 0.1}, "part_of_each_relaxation_energy_from_ions_beyond_the_cell_eV": 0.01, "states": [{"charge": 0, "net_spin_μB": 1, "structure_in_HSE06": "One Ga lies on a 4-fold site of As, with 3 Ga at 2.40 to 2.50 Å. One Be lies 0.51 Å from a 4-fold site of Ga, with 3 As at 2.21 Å. Those two atoms are 3.23 Å apart.", "relaxation_is_a_rough_one_from_an_extended_curve_in": "DD-r²SCAN and r²SCAN", "relaxation_energy_eV": {"HSE06": 0.16, "DD-r²SCAN": 0.14, "HISS": 0.21, "r²SCAN": 0.1}, "phonon_energy_meV": {"HSE06": 15, "DD-r²SCAN": 15, "HISS": 17, "r²SCAN": 14}, "Huang_Rhys_factor": {"HSE06": 10.0, "DD-r²SCAN": 8.9, "HISS": 12.0, "r²SCAN": 6.6}}, {"charge": -1, "net_spin_μB": 0, "structure_in_HSE06": "One Ga lies on a 4-fold site of As, with 3 Ga at 2.39 Å. One Be lies 0.50 Å from a 4-fold site of Ga, with 3 As at 2.21 Å. Those two atoms are 3.19 Å apart.", "relaxation_energy_eV": {"HSE06": 0.21, "DD-r²SCAN": 0.19, "HISS": 0.25, "r²SCAN": 0.14}, "phonon_energy_meV": {"HSE06": 17, "DD-r²SCAN": 18, "HISS": 19, "r²SCAN": 17}, "Huang_Rhys_factor": {"HSE06": 12.0, "DD-r²SCAN": 10.0, "HISS": 13.0, "r²SCAN": 8.0}}], "electron_capture": {"reaction": "Be_Ga–Ga_As(0) + e⁻ → Be_Ga–Ga_As(-1)", "centre": "neutral", "energy_released_eV": {"HSE06": 0.99, "DD-r²SCAN": 0.99, "HISS": 1.27, "r²SCAN": 0.75}, "barrier_on_the_curves_eV": {"HSE06": 0.55, "DD-r²SCAN": 0.6, "HISS": 0.86, "r²SCAN": 0.39}, "Marcus's_barrier_eV": {"HSE06": 0.85, "DD-r²SCAN": 1.01, "HISS": 1.19, "r²SCAN": 0.79}, "emitted_light_eV": {"HSE06": 0.78, "DD-r²SCAN": 0.8, "HISS": 1.02, "r²SCAN": 0.6}, "its_width_at_0_K_eV": {"HSE06": 0.15, "DD-r²SCAN": 0.15, "HISS": 0.17, "r²SCAN": 0.13}, "absorbed_light_that_frees_the_carrier_eV": {"HSE06": 1.16, "HISS": 1.48}, "doubts_on_the_cross_section": "In HSE06 the capture releases over three times its relaxation energy, where one vibration gives far too little, and other routes usually take over. The coupling along the line is very weak, as it is where symmetry forbids it, so other vibrations, or a band just past the edge, may carry the capture.", "direct_multiphonon_cross_section_at_300_K_cm²": {"HSE06": "under 1e-24", "DD-r²SCAN": "under 1e-24", "HISS": "under 1e-24", "r²SCAN": "under 1e-24"}, "in_HSE06": {"coupling_eV_per_u½Å": 0.0, "coupling_taken_at": "Be_Ga–Ga_As(-1)", "Sommerfeld_factor_at_300_K": 1.0}}, "hole_capture": {"reaction": "Be_Ga–Ga_As(-1) + h⁺ → Be_Ga–Ga_As(0)", "centre": "attractive", "energy_released_eV": {"HSE06": 0.36, "DD-r²SCAN": 0.36, "HISS": 0.44, "r²SCAN": 0.21}, "barrier_rests_on_an_extended_curve_in": "HSE06, DD-r²SCAN, HISS and r²SCAN", "barrier_on_the_curves_eV": {"HSE06": 0.08, "DD-r²SCAN": 0.1, "HISS": 0.09, "r²SCAN": 0.04}, "Marcus's_barrier_eV": {"HSE06": 0.04, "DD-r²SCAN": 0.05, "HISS": 0.05, "r²SCAN": 0.02}, "emitted_light_eV": {"HSE06": 0.19, "HISS": 0.24}, "its_width_at_0_K_eV": {"HSE06": 0.11, "HISS": 0.13}, "absorbed_light_that_frees_the_carrier_eV": {"HSE06": 0.57, "DD-r²SCAN": 0.55, "HISS": 0.7, "r²SCAN": 0.35}, "doubts_on_the_cross_section": "A value over 7.3e-14 cm² passes what s-wave scattering allows at 300 K, so it only shows that the capture is very fast.", "direct_multiphonon_cross_section_at_300_K_cm²": {"HSE06": 4.7e-14, "DD-r²SCAN": 2.7e-14, "HISS": 2.9e-14, "r²SCAN": 1.6e-13}, "its_range_among_the_hybrids_in_decades": 0.2, "in_HSE06": {"coupling_eV_per_u½Å": 0.03, "coupling_taken_at": "Be_Ga–Ga_As(0)", "Sommerfeld_factor_at_300_K": 4.5, "coefficient_at_300_K_cm³_per_s": 7.2e-07, "cross_section_cm²": {"150 K": 2.3e-14, "450 K": 6.3e-14}, "its_activation_energy_near_300_K_eV": 0.02}}, "agreement_between_methods": {"the_level_lies": {"in the gap's lower half": "HSE06, DD-r²SCAN, HISS and r²SCAN"}, "the_lower_barrier_on_the_curves_is": {"the hole's": "HSE06, DD-r²SCAN, HISS and r²SCAN"}, "the_electron's_capture_is": {"inverted": "HSE06, DD-r²SCAN, HISS and r²SCAN"}, "the_hole's_capture_is": {"inverted": "HSE06, DD-r²SCAN, HISS and r²SCAN"}, "range_of_λ_among_the_hybrids_as_percent_of_its_mean": 32}, "atoms_in_HSE06": {"orbital_that_takes_the_carrier": "By Löwdin's projections at x = 0.5 and one k-point, which can make like atoms differ, it has 20% on Ga1 (mostly p), 11% on Ga4 (mostly p), 11% on Ga3 (mostly p), 6% on As7 (mostly p) and 6% on As6 (mostly p), and 19% on the half of the atoms that is furthest from the defect.", "bonds_and_near_distances_that_change_most_Å_from_0_to_-1": ["Ga4–Ga1 2.500 → 2.394", "Ga3–Ga1 2.495 → 2.394", "Ga4–As5 2.468 → 2.504", "Ga6–As7 2.466 → 2.431", "Ga3–As4 2.470 → 2.505", "As6–Ga5 2.465 → 2.430"], "columns": "atom | place at x = 0, in Å from the defect's middle | move to x = 1, in Å | moments at x = 0 and 1, in μB | Bader charges likewise", "nearest_atoms": ["Ga1 | 0.94 0.91 0.94 | -0.04 0.03 -0.03 | 0.22 0.00 | 0.08 0.07", "Be1 | -0.94 -0.91 -0.94 | 0.01 0.00 0.01 | 0.00 0.00 | 1.54 1.54", "As1 | -1.98 0.74 -1.98 | 0.01 0.01 0.01 | 0.00 0.00 | -1.14 -1.14", "As2 | 0.72 -1.95 -1.97 | 0.01 0.01 0.00 | 0.01 0.00 | -1.14 -1.14", "As3 | -1.97 -1.94 0.72 | 0.00 0.01 0.01 | 0.01 0.00 | -1.14 -1.14", "Ga2 | 2.19 -0.72 2.19 | -0.03 0.04 -0.04 | 0.01 0.00 | 0.55 0.53", "Ga3 | 2.15 2.30 -0.74 | -0.01 -0.13 0.01 | 0.12 0.00 | 0.58 0.53", "Ga4 | -0.74 2.30 2.16 | 0.01 -0.13 -0.01 | 0.13 0.00 | 0.58 0.53", "As4 | 3.59 3.63 0.77 | -0.01 -0.01 -0.03 | 0.03 0.00 | -0.80 -0.81", "As5 | 0.77 3.63 3.59 | -0.04 -0.01 -0.01 | 0.03 0.00 | -0.80 -0.81", "As6 | 3.59 0.80 -2.06 | 0.05 0.01 -0.05 | 0.06 0.00 | -0.79 -0.82", "As7 | -2.06 0.80 3.59 | -0.05 0.01 0.05 | 0.06 0.00 | -0.79 -0.82", "Ga5 | 5.02 2.22 -3.48 | 0.03 -0.01 -0.03 | 0.02 0.00 | 0.81 0.81", "Ga6 | -3.48 2.22 5.02 | -0.03 -0.01 0.03 | 0.02 0.00 | 0.81 0.81"]}, "curves_in_HSE06": {"columns": "x | Q in u½Å | the cell's energy in eV above its own minimum, of Be_Ga–Ga_As(0) | of Be_Ga–Ga_As(-1). Brackets mark a point that the curve leaves out, as one charge's electrons are changing their state there or before it, and a dash one that wasn't obtained.", "points": ["-4.20 | -10.12 | 2.565 | (4.232)", "-3.01 | -7.25 | 1.380 | 2.761", "-1.94 | -4.68 | 0.593 | 1.579", "-0.95 | -2.29 | 0.143 | 0.726", "0.00 | 0.00 | 0.000 | 0.199", "0.25 | 0.60 | 0.010 | 0.113", "0.50 | 1.21 | 0.039 | 0.051", "0.75 | 1.81 | 0.086 | 0.013", "1.00 | 2.41 | 0.149 | 0.000", "1.83 | 4.41 | (0.451) | 0.144", "2.69 | 6.48 | (0.954) | 0.605", "3.56 | 8.58 | – | 1.398", "4.48 | 10.81 | – | 2.589"]}, "host_crystal": {"primitive_cell_Å": ["2.8340 -2.8341 0.0000", "-2.8340 0.0000 -2.8340", "2.8340 2.8341 0.0000"], "supercell_matrix": [[3, 6, 3], [3, 0, 3], [3, 0, -3]], "nearest_image_Å": 17, "means_over_directions_in_r²SCAN": {"optical_permittivity": 11.67, "static_permittivity": 13.6, "mean_longitudinal_optical_phonon_meV": 36}, "masses_of_one_band_and_valley_in_HSE06": {"electron": {"density_of_states": 0.061, "harmonic_mean": 0.061}, "hole": {"density_of_states": 0.58, "harmonic_mean": 0.13}}}, "notes_on_the_results": {"notes_with_values_in_HSE06_unless_they_name_another_method": ["In this host bonds that should be equal can come out slightly unequal. "]}, "run_times": ["HSE06 relaxation and search for lower electronic states in our DFT code, 3 runs (216 atoms): 29 to 35 s each on one H100.", "HSE06 in our DFT code: both charges' relaxations, the points of both curves, and the searches for lower electronic states (216 atoms): 221 s on one H100.", "HSE06 relaxation of the perfect supercell, and band edges in the primitive cell, in our DFT code (216 atoms): 13 s on one H200.", "HSE06 electron–phonon couplings with the band edges in our DFT code (216 atoms): 186 s on one H100.", "DD-r²SCAN in our DFT code: both charges' relaxations, the points of both curves, and the searches for lower electronic states (216 atoms): 326 s on one H100.", "DD-r²SCAN relaxation of the perfect supercell, and band edges in the primitive cell, in our DFT code (216 atoms): 17 s on one H100.", "HISS in our DFT code: both charges' relaxations, the points of both curves, and the searches for lower electronic states (216 atoms): 290 s on one H100.", "HISS relaxation of the perfect supercell, and band edges in the primitive cell, in our DFT code (216 atoms): 24 s on one H100.", "r²SCAN in our DFT code: both charges' relaxations, the points of both curves, and the searches for lower electronic states (216 atoms): 2,116 s on 32 vCPUs (AMD EPYC 9755).", "r²SCAN relaxation of the perfect supercell, and band edges in the primitive cell, in our DFT code (216 atoms): 34 s on 32 vCPUs (AMD EPYC)."]}